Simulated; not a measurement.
{"material": "amorphous Si₅₄N₄₆ at 2.385 g/cm³", "family": "covalent amorphous films", "design": {"base": "Si", "second": "N", "second_percent": 46, "third": null, "third_percent": 0, "fourth": null, "fourth_percent": 0, "packing": 84}, "nominal_atomic_percent": {"N": 46.0, "Si": 54.0}, "method": "One cell of this glass, which learned potentials quenched from the melt and DFT then relaxed. One cell's values scatter about the glass's. Springs hindered gas molecules from forming while it was hot, and where there is Si they also hinder any O from bonding to C or H. The density is an input. So fast a quench leaves far more dangling bonds than a real film has, and the composition may really crystallise or unmix. VASP then calculated the cells in r²SCAN+rVV10 at one k-point, without spin. A cell counts as relaxed if no force is over 0.15 eV/Å. A learned potential proposes how the ions follow a strain or a field, and directions in which it slides are pinned. That can leave one cell's modulus a fifth too high. The moduli are Voigt's averages, an upper bound. Neighbours are counted within 0.4 Å of the sum of their covalent radii but not across four-membered rings, and their means are over the atoms other than hydrogen. The mean bond length averages each kind of bond's median, and leaves out bonds to hydrogen. The formation energy is from the elements' crystals and molecules, whose runs had their own cutoff and k-meshes, with no correction. The electrons' responses are plain r²SCAN's. The spectrum is of independent electrons on a finer mesh, with the empty bands raised by HSE06's shift. The index is at 633 nm, from ε∞ in a finite field, with that spectrum's dispersion. A defect's absorption can pull a cell's index below √ε∞.", "check_against_measurements": {"summary": "Against measurements on deposited films, at their measured densities, this method's mean error, and its root-mean-square error in a change, were: Young's modulus 15% high and 31% (9 cases, and 4 with no value); index 31% high and 76% (10 cases, and 7 with no value); dielectric constant κ 4% low and 23% (13 cases, and 1 with no value). Over amorphous materials of all sorts, they were 1% high and 2% for 50 bond lengths, and 1% high and 13% for 53 coordination numbers. The index did no better than predicting no change. No formation energy or thermal conductivity was compared.", "properties": {"Young's modulus": {"bar": "missed, with an error in a change of 31%, against a bar of 22% and 143% for predicting no change", "least_change_taken_as_resolved": "37%"}, "dielectric constant κ": {"bar": "missed, with an error in a change of 23%, against a bar of 15% and 40% for predicting no change", "least_change_taken_as_resolved": "27%"}, "mean bond length": {"bar": "missed, with an error in a change of 2.7% among films, against a bar of 2% and 22% for predicting no change", "least_change_taken_as_resolved": "4%"}, "mean coordination number": {"bar": "missed, with an error in a change of 13% (15% among films), against a bar of 10% and 69% for predicting no change", "least_change_taken_as_resolved": "17%"}}, "failed": {"refractive index": "an error in a change of 76%, against a bar of 3.5% and 18% for predicting no change"}}, "atoms_in_the_cell": {"N": 46, "Si": 54}, "density_g_per_cm3": 2.385, "youngs_modulus_gpa": 164.834, "mean_coordination": 3.5, "mean_bond_length_angstrom": 1.896, "formation_energy_ev_per_atom": -0.745, "pressure_gpa": -6.128, "static_dielectric_constant": 9.625, "refractive_index": 2.538, "bulk_modulus_gpa": 101.363, "shear_modulus_gpa": 67.062, "electronic_dielectric_constant": 5.88, "hse06_gap_between_levels_at_gamma_ev": 0.939, "failures": [], "structure_from_the_learned_potential": {"cubic_cell_side_angstrom": 11.459, "positions_angstrom": {"N": [[0.991, 1.919, 7.764], [0.71, 7.536, 6.547], [10.727, 4.025, 7.743], [3.609, 9.105, 0.747], [8.267, 3.793, 8.333], [8.403, 10.959, 8.721], [0.626, 10.902, 9.344], [3.537, 2.167, 9.261], [0.441, 0.513, 1.661], [8.688, 9.158, 6.309], [10.111, 1.513, 9.274], [3.32, 8.89, 6.219], [4.109, 0.386, 7.12], [6.507, 3.925, 4.355], [6.148, 8.319, 5.331], [5.845, 0.375, 9.444], [6.513, 10.85, 6.662], [10.498, 2.139, 5.615], [1.679, 7.436, 1.848], [5.976, 3.157, 9.878], [5.68, 4.497, 7.19], [10.003, 10.701, 11.032], [6.574, 1.797, 7.344], [4.482, 9.758, 3.762], [3.29, 6.23, 7.736], [10.189, 10.954, 4.313], [10.796, 9.408, 1.986], [3.084, 3.516, 6.703], [5.529, 1.117, 4.573], [1.803, 4.273, 9.136], [6.77, 2.045, 2.145], [10.619, 11.266, 7.081], [7.969, 1.314, 11.055], [9.23, 3.236, 1.367], [2.613, 6.627, 10.697], [8.276, 1.716, 4.332], [10.532, 4.064, 10.277], [10.316, 8.864, 8.591], [1.977, 8.484, 8.707], [7.322, 10.528, 4.011], [3.389, 10.709, 9.599], [9.058, 0.351, 1.972], [0.194, 6.473, 9.115], [5.041, 11.425, 2.053], [0.403, 8.529, 11.002], [9.566, 6.455, 7.053]], "Si": [[9.003, 4.752, 6.982], [3.4, 10.633, 11.304], [6.294, 1.568, 10.616], [4.219, 0.585, 8.857], [1.325, 7.507, 9.954], [0.022, 7.652, 4.891], [7.057, 6.895, 4.859], [8.286, 1.758, 1.283], [3.103, 5.471, 9.405], [4.59, 5.602, 2.149], [11.359, 9.754, 3.652], [9.068, 4.44, 2.699], [10.427, 10.98, 1.254], [4.279, 3.516, 10.213], [3.811, 3.442, 1.279], [5.571, 0.835, 6.273], [1.295, 6.277, 3.192], [9.716, 3.166, 9.031], [1.617, 11.164, 2.841], [10.896, 7.343, 7.827], [6.693, 2.259, 3.885], [10.673, 3.842, 0.537], [4.424, 8.442, 4.917], [10.977, 0.441, 5.523], [1.962, 3.66, 2.945], [5.678, 11.05, 3.612], [4.015, 5.003, 6.658], [2.375, 2.883, 8.223], [9.255, 3.065, 4.871], [9.476, 10.04, 7.599], [3.715, 10.232, 2.212], [7.195, 9.708, 5.601], [0.12, 8.044, 1.205], [3.687, 6.188, 4.343], [11.017, 9.691, 10.016], [9.069, 0.375, 10.093], [3.15, 7.354, 0.843], [6.756, 4.83, 5.856], [2.397, 7.723, 7.201], [0.179, 4.776, 9.134], [2.044, 10.192, 8.651], [0.17, 2.986, 6.567], [6.963, 0.181, 8.116], [2.121, 3.008, 5.286], [6.556, 3.322, 8.211], [10.754, 5.845, 1.856], [8.704, 0.113, 3.674], [6.833, 5.251, 3.122], [9.169, 7.526, 5.69], [5.302, 1.509, 1.294], [0.758, 2.229, 1.511], [11.384, 0.699, 8.392], [2.896, 10.66, 6.552], [1.807, 0.624, 4.98]]}}, "structure_relaxed_by_dft": {"cubic_cell_side_angstrom": 11.459, "positions_angstrom": {"N": [[1.013, 1.899, 7.757], [0.7, 7.542, 6.555], [10.774, 4.002, 7.741], [3.607, 9.094, 0.743], [8.269, 3.766, 8.274], [8.401, 10.965, 8.719], [0.631, 10.897, 9.344], [3.549, 2.162, 9.264], [0.462, 0.491, 1.673], [8.679, 9.18, 6.325], [10.117, 1.511, 9.275], [3.318, 8.897, 6.22], [4.095, 0.378, 7.116], [6.506, 3.949, 4.399], [6.152, 8.358, 5.294], [5.842, 0.358, 9.463], [6.508, 10.864, 6.658], [10.538, 2.125, 5.603], [1.664, 7.441, 1.84], [5.987, 3.145, 9.884], [5.65, 4.509, 7.23], [10.011, 10.709, 11.031], [6.543, 1.79, 7.369], [4.473, 9.768, 3.749], [3.274, 6.228, 7.769], [10.199, 10.969, 4.31], [10.795, 9.407, 1.981], [3.092, 3.507, 6.723], [5.534, 1.135, 4.578], [1.809, 4.261, 9.148], [6.781, 2.05, 2.16], [10.629, 11.268, 7.085], [7.961, 1.289, 11.063], [9.228, 3.213, 1.322], [2.616, 6.629, 10.701], [8.293, 1.742, 4.35], [10.521, 4.056, 10.259], [10.316, 8.866, 8.593], [1.966, 8.482, 8.707], [7.33, 10.558, 4.015], [3.38, 10.71, 9.572], [9.072, 0.355, 1.981], [0.204, 6.461, 9.105], [5.032, 11.455, 2.075], [0.405, 8.531, 11.0], [9.545, 6.452, 7.046]], "Si": [[8.924, 4.717, 6.859], [3.464, 10.577, 11.271], [6.293, 1.559, 10.631], [4.222, 0.59, 8.852], [1.316, 7.502, 9.95], [0.028, 7.65, 4.9], [7.036, 6.919, 4.853], [8.29, 1.75, 1.287], [3.098, 5.461, 9.421], [4.579, 5.586, 2.178], [11.335, 9.734, 3.658], [9.063, 4.415, 2.668], [10.432, 10.975, 1.261], [4.297, 3.499, 10.221], [3.793, 3.433, 1.258], [5.563, 0.846, 6.274], [1.232, 6.277, 3.184], [9.723, 3.167, 8.985], [1.593, 11.143, 2.868], [10.878, 7.325, 7.826], [6.709, 2.289, 3.911], [10.692, 3.777, 0.505], [4.425, 8.45, 4.909], [10.998, 0.442, 5.524], [1.925, 3.723, 2.924], [5.684, 11.064, 3.621], [4.012, 5.007, 6.685], [2.378, 2.872, 8.232], [9.304, 3.099, 4.879], [9.478, 10.05, 7.602], [3.695, 10.289, 2.204], [7.202, 9.732, 5.594], [0.088, 8.021, 1.195], [3.678, 6.158, 4.395], [11.018, 9.688, 10.018], [9.071, 0.377, 10.093], [3.124, 7.34, 0.861], [6.72, 4.923, 5.907], [2.379, 7.711, 7.203], [0.179, 4.761, 9.122], [2.036, 10.183, 8.633], [0.192, 2.986, 6.569], [6.954, 0.179, 8.124], [2.149, 3.021, 5.292], [6.558, 3.331, 8.208], [10.777, 5.798, 1.844], [8.717, 0.149, 3.686], [6.841, 5.242, 3.137], [9.167, 7.551, 5.702], [5.299, 1.545, 1.327], [0.835, 2.196, 1.479], [11.392, 0.703, 8.396], [2.895, 10.651, 6.531], [1.824, 0.634, 4.977]]}}, "run_times": ["melt and quenches on learned NEPs in LAMMPS, and an anneal on PET-MAD-S 1.6, 6 runs (100 atoms): 4,054 to 4,363 s each on 4 vCPUs (AMD EPYC).", "r²SCAN+rVV10 relaxation in VASP, 6 runs (100 atoms): 548 to 726 s each on 16 vCPUs (AMD EPYC).", "r²SCAN response to a field in VASP, 4 runs (100 atoms): 944 to 2,014 s each on 16 vCPUs (AMD EPYC, Intel Xeon).", "r²SCAN response to a field in VASP (again, by damped steps, as the Born charges had missed their sum rule), 4 runs (100 atoms): 3,948 to 5,540 s each on 16 vCPUs (AMD EPYC).", "r²SCAN+rVV10 force constants in VASP, 4 runs (100 atoms): 795 to 1,900 s each on 16 vCPUs (AMD EPYC).", "r²SCAN+rVV10 elastic constants in VASP, 6 runs (100 atoms): 796 to 1,390 s each on 16 vCPUs (AMD EPYC).", "HSE06 levels in VASP, 4 runs (100 atoms): 101 to 151 s each on 16 vCPUs (AMD EPYC).", "r²SCAN optical spectrum in VASP, 4 runs (100 atoms): 375 to 786 s each on 16 vCPUs (AMD EPYC)."]}